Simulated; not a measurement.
{"formula": "Bi6VO12", "space_group": "R-3", "property": "phonon spectrum", "method": {"name": "harmonic phonons by finite displacements in r²SCAN", "program": "Our DFT code for the forces and phonopy 4.13 for the interpolation, with our own scripts for the force constants and sums", "known_error": "In our tests of r²SCAN, 11 of 136 crystals with a measured structure had an imaginary mode, and in 7 crystals whose lowest mode was at 20i to 73i cm⁻¹, VASP's lay within 9 cm⁻¹ of it."}, "notes": ["The force constants are from frozen waves at 4 distinct wavevectors, on a superlattice that is at least 13 Å across.", "The electrons are smeared by 0.15 eV, which weakens any anomaly that comes from the Fermi surface.", "The zone's boundary is listed only where a wave doubles the cell.", "In a metal an imaginary mode can depend on the functional: in our test on a compound without moments, one of about 70i cm⁻¹ in r²SCAN was a real 75 in PBEsol.", "The k-points can move a metal's low modes far: in our tests a denser mesh raised one by half in one metal, and made a large imaginary one real in another.", "The dispersion's lines are in the reciprocal axes of the conventional cell, and run from Γ up to the wave that doubles the primitive cell. A point with * is interpolated, which is least sure for the lowest branches, and can make a real mode imaginary.", "A negative frequency is an imaginary one.", "Wavevectors q are in the reciprocal axes of the conventional cell. After ≡ comes the shortest equivalent one.", "The vibrations are calculated without spin–orbit coupling, which can shift them with such heavy atoms."], "caution": "Some of these results are doubtful; see the notes after them.", "values": {"has_imaginary_modes": true, "most_imaginary_frequency_cm-1": -155, "most_imaginary_at": "q = (1/2, 0, 1/2)", "highest_frequency_cm-1": 695, "optical_frequencies_at_gamma_cm-1": [-120, -120, 35, 67, 67, 73, 79, 79, 90, 90, 100, 100, 126, 126, 134, 139, 139, 143, 168, 173, 173, 188, 206, 206, 208, 208, 218, 223, 223, 240, 250, 250, 256, 256, 294, 301, 301, 344, 344, 345, 374, 379, 393, 448, 448, 465, 465, 470, 481, 501, 501, 505, 505, 695], "frequencies_at_zone_boundary_cm-1": {"q = (1/2, 0, 1/2)": [-155, -145, 38, 38, 51, 52, 55, 68, 72, 79, 84, 91, 94, 99, 110, 113, 129, 134, 141, 143, 148, 162, 170, 177, 183, 188, 198, 209, 216, 219, 223, 232, 243, 247, 254, 267, 281, 288, 309, 318, 322, 349, 349, 361, 383, 389, 439, 448, 455, 461, 471, 475, 486, 501, 514, 524, 687], "q = (0, 1/2, 1) ≡ (1/2, 1/2, 0)": [-142, -90, -50, 41, 53, 60, 61, 66, 70, 75, 85, 87, 93, 108, 114, 117, 122, 130, 130, 142, 146, 154, 167, 179, 181, 185, 197, 213, 220, 228, 232, 238, 243, 250, 256, 270, 281, 286, 300, 312, 322, 333, 346, 368, 392, 394, 437, 447, 456, 464, 476, 477, 494, 504, 508, 528, 681], "q = (0, 0, 3/2) ≡ (0, 1, 1/2)": [-93, -93, 6, 60, 60, 61, 61, 66, 78, 81, 88, 88, 93, 93, 119, 119, 143, 143, 143, 151, 152, 171, 171, 177, 177, 179, 190, 199, 199, 240, 240, 240, 243, 243, 267, 279, 279, 285, 312, 320, 320, 351, 351, 360, 388, 402, 434, 447, 447, 472, 472, 476, 476, 517, 526, 526, 677]}, "dispersion_cm-1": {"(ζ, 0, 0)": {"ζ = 0": [-120, -120, 0, 0, 0, 35, 67, 67, 73, 79, 79, 89, 90, 100, 100, 126, 126, 134, 139, 139, 143, 168, 173, 173, 188, 206, 206, 208, 208, 218, 223, 223, 240, 250, 250, 257, 257, 294, 301, 301, 344, 344, 345, 374, 379, 393, 448, 448, 465, 465, 470, 481, 501, 501, 505, 505, 695], "ζ = 3/4*": [-120, -94, -40, 42, 54, 56, 61, 67, 70, 79, 84, 86, 89, 99, 107, 112, 122, 132, 138, 141, 148, 156, 167, 171, 178, 192, 198, 214, 224, 225, 226, 231, 251, 254, 258, 268, 277, 284, 299, 307, 324, 343, 345, 367, 386, 398, 439, 443, 451, 471, 473, 481, 490, 506, 514, 518, 684], "ζ = 3/2": [-142, -90, -50, 41, 53, 60, 61, 66, 70, 75, 85, 87, 93, 108, 114, 117, 122, 130, 130, 142, 146, 154, 167, 179, 181, 185, 197, 213, 220, 228, 232, 238, 243, 250, 256, 270, 281, 286, 300, 312, 322, 333, 346, 368, 392, 394, 437, 447, 456, 464, 476, 477, 494, 504, 508, 528, 681]}, "(ζ, ζ, 0)": {"ζ = 0": [-120, -120, 0, 0, 0, 35, 67, 67, 73, 79, 79, 89, 90, 100, 100, 126, 126, 134, 139, 139, 143, 168, 173, 173, 188, 206, 206, 208, 208, 218, 223, 223, 240, 250, 250, 257, 257, 294, 301, 301, 344, 344, 345, 374, 379, 393, 448, 448, 465, 465, 470, 481, 501, 501, 505, 505, 695], "ζ = 1/3*": [-140, -102, -44, 31, 47, 55, 62, 67, 71, 76, 85, 91, 93, 97, 102, 112, 123, 128, 137, 146, 150, 154, 165, 171, 181, 190, 197, 213, 221, 223, 232, 239, 245, 253, 259, 268, 270, 292, 299, 307, 334, 335, 345, 374, 388, 393, 442, 447, 453, 465, 474, 478, 495, 500, 509, 519, 688], "ζ = 1/2": [-142, -90, -50, 41, 53, 60, 61, 66, 70, 75, 85, 87, 93, 108, 114, 117, 122, 130, 130, 142, 146, 154, 167, 179, 181, 185, 197, 213, 220, 228, 232, 238, 243, 250, 256, 270, 281, 286, 300, 312, 322, 333, 346, 368, 392, 394, 437, 447, 456, 464, 476, 477, 494, 504, 508, 528, 681]}, "(0, 0, ζ)": {"ζ = 0": [-120, -120, 0, 0, 0, 35, 67, 67, 73, 79, 79, 89, 90, 100, 100, 126, 126, 134, 139, 139, 143, 168, 173, 173, 188, 206, 206, 208, 208, 218, 223, 223, 240, 250, 250, 257, 257, 294, 301, 301, 344, 344, 345, 374, 379, 393, 448, 448, 465, 465, 470, 481, 501, 501, 505, 505, 695], "ζ = 1/2*": [-147, -147, 35, 35, 40, 58, 58, 65, 74, 74, 80, 83, 97, 97, 117, 117, 122, 140, 140, 142, 149, 164, 173, 173, 186, 193, 193, 205, 205, 217, 226, 226, 249, 249, 265, 265, 276, 285, 310, 310, 317, 351, 351, 352, 382, 390, 444, 444, 453, 470, 470, 485, 485, 497, 518, 518, 685], "ζ = 3/4*": [-121, -121, 17, 43, 43, 59, 62, 62, 78, 78, 83, 91, 91, 96, 112, 117, 117, 132, 137, 137, 146, 163, 175, 175, 179, 190, 190, 203, 203, 216, 230, 230, 253, 253, 257, 268, 268, 278, 307, 307, 331, 347, 347, 364, 379, 391, 443, 443, 445, 471, 471, 488, 488, 506, 514, 514, 682], "ζ = 3/2": [-93, -93, 6, 60, 60, 61, 61, 66, 78, 81, 88, 88, 93, 93, 119, 119, 143, 143, 143, 151, 152, 171, 171, 177, 177, 179, 190, 199, 199, 240, 240, 240, 243, 243, 267, 279, 279, 285, 312, 320, 320, 351, 351, 360, 388, 402, 434, 447, 447, 472, 472, 476, 476, 517, 526, 526, 677]}}, "density_of_states": {"bin_width_cm-1": 40, "percent_of_modes": [2, 11, 11, 10, 9, 9, 8, 6, 5, 5, 1, 9, 6, 1, 0, 0, 0, 2], "percent_imaginary": 4.1}, "mean_frequency_cm-1": null, "zero_point_energy_meV_per_atom": null, "vibrational_entropy_J_per_K_mol_atoms": null, "isochoric_heat_capacity_J_per_K_mol_atoms": null}, "structure": {"cell": {"a": 10.185, "c": 9.321}, "sites": [["Bi", "18f", 0.0494, 0.2452, 0.6642], ["V", "3a", 0, 0, 0], ["O", "18f", 0.0419, 0.1713, 0.8865], ["O", "18f", 0.0408, 0.2048, 0.3869]], "relaxed_in": "r²SCAN", "starting_structure": "a calculated one from the Alexandria database"}, "ground_state": {"method": "r²SCAN", "program": "our DFT code", "energy_above_hull_meV_per_atom": 103, "magnetic_order": "none"}, "notes_on_the_results": {"notes": ["The imaginary modes weren't calculated again with more k-points, although too few can make one where the bands are steep.", "There are imaginary modes at 4 of the 4 wavevectors that were calculated. The lowest calculated mode is 155i cm⁻¹ at q = (1/2, 0, 1/2). It has 71% of its kinetic energy on O, 19% on Bi and 10% on V, and moves the atoms mostly perpendicular to c. O moves furthest. So the crystal, as calculated, would distort at 0 K, unless zero-point motion prevents it. Heat can make such a structure stable, which harmonic phonons can't show.", "The sums over the modes don't count as values, since they need every mode to be real. With every imaginary mode, which is 4.1% of all, taken as a real one of the same size, the sums over the zone give a mean frequency of 245 cm⁻¹, a zero-point energy of 45.6 meV per atom, and at 298 K an entropy of 28.6 and a heat capacity of 21.6 J/(K·mol of atoms). The lowest gap in the spectrum runs from 404 to 433 cm⁻¹.", "It's calculated as a metal, without LO–TO splitting, so if the real crystal has a gap, the top of each band of modes may be too low.", "The remaining notes are on the crystal's structure and ground state.", "By learned potentials' estimate, a mixture with Bi₃VO₇ (from OQMD, space group P-1), which is large and not calculated here, lies about 6 meV per atom below the lowest calculated mixture of competing phases. That is too little for an estimate to count, so the energy above the hull may be too low. The estimate rests on a structure that a learned potential relaxed, and DFT didn't.", "The ground state's Fermi level lies about 0.3 eV below a gap of about 1.5 eV, with 1 hole between them for every 19 atoms."]}, "run_times": {"this_property": ["Our DFT code, r²SCAN single point, 92 runs: from 28 s (19 atoms, 432 k-points) to 6.2 min (38 atoms, 216 k-points) on 16 vCPUs, summing to 5.1 h.", "phonopy, phonon spectrum and thermal properties from given force constants (19 atoms): 3 s on 4 vCPUs (AMD EPYC).", "phonopy, phonon density of states from given force constants (19 atoms): 2 s on 4 vCPUs (AMD EPYC).", "phonopy, phonon dispersion from given force constants (19 atoms): 2 s on 4 vCPUs (AMD EPYC).", "Together these used 82 vCPU-hours."]}}